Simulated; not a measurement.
{"formula": "Zr2NbB6", "space_group": "P6/mmm", "property": "optical response and colour of a metal", "method": {"name": "r²SCAN", "program": "dft", "known_error": "In our tests on 21 metals, its reflectance near 633 nm missed the measured one by 4 percentage points in the median, but by 19 to 28 in copper, TiN and AuAl₂, and in an earlier test by 38 in VN."}, "notes": ["The spectrum is that of independent particles, without local fields or spin–orbit coupling. The free electrons' damping isn't calculated, but taken as 0.1 eV. The transitions between bands are smeared by 0.1 eV, and their lifetimes, which would smooth peaks and dips, are left out.", "A reflectance is a flat surface's at normal incidence, and the colour is that of its mirror reflection in daylight. They and ε are means over polarisations. The film is free-standing and has that mean ε, and the sunlight is AM1.5G. The sphere is far smaller than the wavelength, and a value for a range is a mean over photon energy.", "The lowest plasmon is taken as the first energy at which ε₁ rises through zero with an ε₂ under 2, or under 5 if that zero is sharp. The strongest peak of energy loss can lie far higher. Over 8 eV ε₁ often grazes zero, so the plasmon can be many eV wide, and another zero could have counted. Its energy hasn't been tested against measurement."], "structure": {"cell": {"a": 3.144, "c": 10.414}, "sites": [["Zr", "2e", 0, 0, 0.3282], ["Nb", "1a", 0, 0, 0], ["B", "2d", "1/3", "2/3", 0.5], ["B", "4h", "1/3", "2/3", 0.1589]], "relaxed_in": "r²SCAN", "starting_structure": "a calculated one, made by putting other elements into a structure from the Materials Project or the Crystallography Open Database and relaxing it with the learned potential PET-OMat"}, "values": {"unscreened_plasma_energy_of_free_electrons_eV": 6.28, "least_unscreened_plasma_energy_over_polarisations_eV": 5.58, "polarisation_of_plasmon_and_onset": "across c", "lowest_plasmon_eV": 21.65, "interband_onset_eV": null, "reflectance_percent": {"450 nm": 49, "550 nm": 50, "633 nm": 49, "650 nm": 49}, "permittivity_at_633_nm": {"ε1": 1.9, "ε2": 17}, "interband_ε2": {"0.5 eV": 34, "0.75 eV": 26, "1 eV": 25, "1.25 eV": 24, "1.5 eV": 19, "2 eV": 17, "3 eV": 14, "5 eV": 9.5}, "colour_CIELAB": {"L*": 76, "a*": -1, "b*": 1, "C*": 1}, "sunlight_absorbed_by_an_opaque_piece_percent": 40, "daylight_through_a_10_nm_film_percent": 25, "width_of_hyperbolic_range_eV": 0.0, "absorption_of_a_small_sphere_in_water_um2_per_um3": {"400 to 700 nm": 15, "700 to 1350 nm": 6.4}, "mean_interband_ε2_from_800_to_2500_nm": 25}, "ground_state": {"method": "r²SCAN", "program": "dft", "energy_above_hull_meV_per_atom": 2, "magnetic_order": "none"}, "notes_on_the_results": {"notes": ["The free electrons' plasma energy is 6.28 eV (6.6 across c and 5.6 along c). The plasmon is given for light polarised across c, where the crystal conducts best. That polarisation's ε₁ first rises through zero at 1.82 eV, but with an ε₂ of 14 that is too damped to count as a plasmon. The lowest zero that is sharp, or has little loss, is the plasmon at 21.65 eV.", "For light polarised across c, the ε₂ of the transitions between bands is already over 1 at 0.3 eV, the lowest energy that is looked at, so no onset is given. A clear window, in which it stays under 1 just above the plasmon, is looked for only where the plasmon lies under 5 eV.", "At 633 nm, depending on the polarisation, it reflects 48% across c and 51% along c, a contrast of 3 points.", "The absorption of a small sphere of it in water has no strong, clear peak between 0.5 and 5 eV, but rises to 45 μm² per μm³ by 5 eV. The sphere's plasmon needs ε₁ near −3.5 and a small ε₂.", "From 2.63 eV to 3.42 eV, ε₁ is negative for one polarisation and positive for another, and that is the widest of several such stretches. But to count as hyperbolic it has to be larger in size than ε₂ in both, and no such range is 0.05 eV wide. Within that stretch it comes nearest at 3.19 eV, where ε is 0.48 + 13i across c and −0.53 + 14i along c."]}, "run_times": {"this_property": ["r²SCAN single point with independent-particle optics (9 atoms, 980 k-points, 75 bands, k·p interpolation between the k-points): 41 s on 4 vCPUs (AMD EPYC)."]}}